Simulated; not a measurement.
{"material": "amorphous Sb₂₇Ge₁₇Se₅₆", "nominal_atomic_percent": {"Ge": 17.0, "Sb": 27.0, "Se": 56.0}, "how_its_cells_were_made": "A learned potential (a NEP) cooled 6 melts of about 100 atoms (starting temperature 1200 K) at 0.7 K/ps, under 0.3 GPa, and another, PET-MAD, annealed them. VASP, in r²SCAN+rVV10 without spin, then relaxed each glass's atoms and volume at 0 K. The melts were cooled under a load, which was chosen to bring six trial glasses near their measured densities. So fast a quench leaves more disorder than a real glass has, and the composition may really crystallise or unmix.", "cell": "Number 6 of 6. One cell's values scatter about the glass's.", "atoms_in_the_cell": {"Ge": 17, "Sb": 28, "Se": 57}, "structure": {"method": "A learned potential's quench, last relaxed in r²SCAN+rVV10 by our DFT code.", "cubic_cell_side_angstrom": 14.569, "positions_angstrom": {"Ge": [[10.91, 11.55, 3.71], [11.29, 5.2, 6.0], [0.43, 7.44, 11.06], [6.71, 5.43, 2.14], [8.93, 8.55, 11.19], [10.01, 9.28, 9.08], [13.97, 12.65, 5.98], [10.81, 2.49, 14.17], [0.31, 10.53, 4.88], [1.01, 8.05, 2.4], [10.65, 11.52, 8.23], [3.6, 5.18, 9.53], [1.33, 1.14, 13.99], [2.97, 9.85, 7.1], [3.52, 11.88, 5.82], [9.06, 0.23, 2.02], [10.21, 13.49, 13.31]], "Sb": [[3.12, 7.61, 10.66], [5.75, 0.11, 12.35], [14.2, 2.27, 11.32], [12.22, 12.07, 14.5], [6.17, 1.28, 4.75], [3.63, 3.85, 3.9], [6.64, 5.8, 11.44], [9.04, 4.14, 2.61], [5.05, 13.98, 8.5], [7.0, 11.56, 3.15], [0.26, 6.63, 14.0], [5.8, 10.08, 14.23], [1.18, 8.24, 5.99], [6.45, 9.78, 8.57], [11.83, 7.25, 8.92], [0.13, 11.12, 9.71], [2.65, 12.13, 14.41], [12.14, 9.88, 12.52], [0.3, 4.1, 7.88], [8.39, 3.95, 7.27], [4.51, 7.54, 0.31], [0.93, 0.02, 3.02], [9.88, 0.54, 7.98], [12.39, 1.38, 4.8], [10.48, 6.06, 14.15], [8.95, 12.39, 11.22], [3.64, 2.52, 10.39], [7.87, 8.8, 2.31]], "Se": [[1.74, 8.71, 0.18], [7.07, 6.64, 0.08], [3.74, 14.04, 10.75], [3.81, 6.15, 12.76], [8.25, 13.7, 0.09], [5.88, 11.98, 5.51], [2.2, 11.75, 3.88], [0.22, 5.87, 1.94], [5.95, 5.54, 8.98], [5.97, 3.87, 5.11], [6.48, 8.63, 11.14], [0.43, 1.51, 5.07], [10.91, 4.24, 8.15], [2.8, 7.92, 3.94], [6.27, 7.24, 3.65], [3.74, 1.29, 3.71], [12.31, 10.9, 6.7], [4.34, 11.09, 1.59], [4.78, 8.32, 7.32], [2.67, 10.61, 9.34], [0.91, 1.81, 9.06], [8.36, 8.42, 7.59], [8.79, 3.73, 14.41], [10.78, 1.07, 12.3], [5.57, 2.71, 12.25], [9.48, 9.41, 13.28], [2.85, 13.79, 7.05], [13.86, 9.6, 2.92], [8.92, 12.78, 7.2], [0.37, 10.54, 12.16], [11.19, 1.21, 1.56], [11.31, 12.84, 10.13], [14.28, 5.2, 10.19], [0.12, 14.44, 12.41], [9.0, 5.56, 5.29], [4.21, 11.26, 12.55], [7.08, 1.54, 2.28], [9.49, 13.69, 4.02], [14.21, 8.58, 8.97], [10.46, 10.89, 1.37], [12.63, 8.06, 14.41], [2.63, 5.02, 7.31], [9.28, 6.19, 10.93], [12.38, 0.51, 7.28], [12.02, 7.43, 6.34], [0.12, 1.88, 1.31], [5.24, 1.98, 8.29], [4.72, 4.26, 1.55], [12.4, 4.21, 13.86], [1.62, 3.2, 12.79], [3.39, 0.11, 0.05], [8.81, 10.14, 4.44], [10.44, 6.33, 2.18], [13.21, 13.31, 3.58], [7.64, 14.54, 10.5], [12.79, 4.12, 4.65], [9.05, 1.85, 5.84]]}}, "density": {"method": "The volume that VASP's r²SCAN+rVV10 gave after the learned potential's quench.", "known_error": "It was about 4% under the measured density in 32 chalcogenide glasses and films.", "g_per_cm3": 4.91}, "thermal_conductivity": {"method": "Calculated by the harmonic theory of Allen and Feldman, in r²SCAN+rVV10 without spin, by our plane-wave PAW DFT code. That relaxed the cell's atoms again at its volume, to 0.003 eV/Å, and found its force constants by perturbation theory, at 300 eV and Γ. They were interpolated to 4×4×4 wavevectors, with the long-ranged forces of the Born charges. A mode's diffusivity sums its couplings to the others by the heat flux, and we gave that sum's delta function a Gaussian's standard deviation of 0.35 meV, which is four spacings of the lower half of the modes. The modes have Bose–Einstein statistics, and the structure is frozen at every temperature. Anharmonicity, the long free paths of sound waves, any electrons' heat and a film's interfaces are left out.", "known_error": "It usually reads low, and it failed its check on changes. For about 35 chalcogenide glasses and films at room temperature, it gave a median of about 0.75 of the measured value, and 0.6 to 1.15 for eight in ten. Most bulk selenides read about 0.7, as did Ge₂Sb₂Te₅, the best-measured film, while one laboratory's films and two Te-rich glasses mostly read high. It followed the changes among bulk Ge–Ga–Se glasses, but among like tellurides it did worse than assuming none. Other temperatures are unchecked, and many such glasses soften or crystallise below 600 K.", "at_300_k_w_per_m_k": 0.157, "along_x_y_and_z_at_300_k_w_per_m_k": [0.161, 0.159, 0.152], "by_temperature_w_per_m_k": {"100 K": 0.143, "150 K": 0.151, "200 K": 0.155, "250 K": 0.156, "300 K": 0.157, "400 K": 0.158, "500 K": 0.159, "600 K": 0.159}}, "dielectric_response": {"method": "Perturbation theory in r²SCAN+rVV10 by our DFT code, on one shifted k-point, with the ions' part from the harmonic modes at Γ. One soft mode can dominate that part in a cell.", "known_error": "These weren't checked against measurements, and defect levels in a quenched cell's gap can inflate them. In 99 chalcogenide cells the electronic constant was a median 6% above that of a method in VASP, and the static one 9%. In this cell, the program warned that the k-points may be too few for this response.", "electronic_dielectric_constant": 9.86, "static_dielectric_constant": 18.9, "mean_born_charges_e": {"Ge": 2.02, "Sb": 2.58, "Se": -1.87}}, "run_times": ["r²SCAN+rVV10 relaxation, perturbation theory with a field and Allen–Feldman sums in our DFT code (102 atoms): 1,265 s on 16 vCPUs (AMD EPYC)."]}